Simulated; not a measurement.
{"formula": "Y2FeNiAl4", "space_group": "Amm2", "property": "plasma frequency and Fermi velocity", "method": {"name": "r²SCAN", "program": "The DFT code and BoltzTraP2 26.3.1", "known_error": "In our tests on 28 metals, its plasma frequencies missed the measured ones by 13% in the median and were mostly too high, most of all in the magnets Fe and FeSn, at 1.7 and 2.6 times the measured."}, "notes": ["BoltzTraP2 interpolated the bands from 947 irreducible k-points. The sums over the Fermi surface are at 300 K, without spin–orbit coupling. The plasma frequency is Drude's, unscreened. All electrons are taken to have one mean free path λ, which isn't calculated. Correlations that make electrons heavier are left out.", "These are the figures of the magnetic order that is given, and can change much with that order.", "The remaining notes are on the crystal's structure and ground state.", "r²SCAN puts the magnetic metals Cr, Fe and Co too low in energy beside many of their compounds, so one that has been made can seem unstable, most of all where that element is among its competing phases.", "r²SCAN can give a metal moments that are too large, or that the real one lacks, and can choose the wrong order."], "structure": {"cell": {"a": 6.969, "b": 4.021, "c": 10.325}, "sites": [["Y", "2a", 0, 0, 0], ["Y", "2b", 0.5, 0, 0.1243], ["Fe", "2a", 0, 0, 0.277], ["Ni", "2b", 0.5, 0, 0.847], ["Al", "4c", 0.2001, 0, 0.7219], ["Al", "4c", 0.3098, 0, 0.4056]], "relaxed_in": "r²SCAN", "starting_structure": "a calculated one from the Open Quantum Materials Database"}, "values": {"plasma_frequency_eV": 2.94, "rms_fermi_velocity_1e5_m_per_s": 3.24, "resistivity_times_mean_free_path_1e-16_ohm_m2": 20.2, "lowest_plasma_frequency_eV": 2.22, "highest_plasma_frequency_eV": 3.43, "resistivity_times_mean_free_path_along_best_axis_1e-16_ohm_m2": 15.1, "resistivity_times_mean_free_path_along_worst_axis_1e-16_ohm_m2": 32.3}, "ground_state": {"method": "r²SCAN", "program": "dft", "energy_above_hull_meV_per_atom": 62, "magnetic_order": "antiferromagnetic"}, "notes_on_the_results": {"notes": ["The plasma frequency is 3.43 eV along b, 3.04 along c and 2.22 along a, with a root mean square of 2.94. On their own k-mesh, these sums have 0.57 states per eV and atom at the Fermi level.", "The resistivity times λ is 15.1 × 10⁻¹⁶ Ω m² along b, 19.5 along c and 32.3 along a, with a harmonic mean of 20.2."]}, "run_times": {"this_property": ["r²SCAN single point with band energies, 8 runs (16 atoms, 300 k-points, spin-polarised): from 66 s (bands at 60 k-points) to 2.3 min (bands at 350 k-points) on 16 vCPUs, summing to 13 min.", "BoltzTraP2, band interpolation and Boltzmann transport, 4 runs (16 atoms, 18 bands): from 2 s (60 irreducible k-points) to 9 s (947 irreducible k-points) on 4 vCPUs (AMD EPYC), summing to 19 s.", "Together these used 3.4 vCPU-hours."]}}